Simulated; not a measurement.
{"formula": "Mg3Zn6Ga5", "space_group": "Pmmn", "property": "plasma frequency and Fermi velocity", "method": {"name": "r²SCAN", "program": "The DFT code and BoltzTraP2 26.3.1", "known_error": "In our tests on 28 metals, its plasma frequencies missed the measured ones by 13% in the median and were mostly too high, most of all in the magnets Fe and FeSn, at 1.7 and 2.6 times the measured."}, "notes": ["BoltzTraP2 interpolated the bands from 1428 irreducible k-points. The sums over the Fermi surface are at 300 K, without spin–orbit coupling. The plasma frequency is Drude's, unscreened. All electrons are taken to have one mean free path λ, which isn't calculated. Correlations that make electrons heavier are left out."], "structure": {"origin_choice": 2, "cell": {"a": 4.112, "b": 12.555, "c": 9.191}, "sites": [["Mg", "2a", 0.25, 0.25, 0.2182], ["Mg", "4e", 0.25, 0.5719, 0.2364], ["Zn", "2b", 0.25, 0.75, 0.0223], ["Zn", "2b", 0.25, 0.75, 0.5703], ["Zn", "4e", 0.25, 0.0871, 0.9966], ["Zn", "4e", 0.25, 0.552, 0.5629], ["Ga", "2a", 0.25, 0.25, 0.804], ["Ga", "4e", 0.25, 0.1481, 0.5564], ["Ga", "4e", 0.25, 0.5885, 0.8342]], "relaxed_in": "r²SCAN", "starting_structure": "a calculated one from the Alexandria database"}, "values": {"plasma_frequency_eV": 4.89, "rms_fermi_velocity_1e5_m_per_s": 8.65, "resistivity_times_mean_free_path_1e-16_ohm_m2": 19.1, "lowest_plasma_frequency_eV": 4.22, "highest_plasma_frequency_eV": 5.98, "resistivity_times_mean_free_path_along_best_axis_1e-16_ohm_m2": 13.6, "resistivity_times_mean_free_path_along_worst_axis_1e-16_ohm_m2": 24.3}, "ground_state": {"method": "r²SCAN", "program": "dft", "energy_above_hull_meV_per_atom": 41, "magnetic_order": "none"}, "notes_on_the_results": {"notes": ["The plasma frequency is 5.98 eV along a, 4.26 along b and 4.22 along c, with a root mean square of 4.89. On their own k-mesh, these sums have 0.21 states per eV and atom at the Fermi level.", "The resistivity times λ is 13.6 × 10⁻¹⁶ Ω m² along a, 23.5 along b and 24.3 along c, with a harmonic mean of 19.1."]}, "run_times": {"this_property": ["r²SCAN single point with band energies, 10 runs (28 atoms, 120 k-points): from 26 s (bands at 90 k-points) to 4.4 min (bands at 320 k-points) on 16 vCPUs (Intel Xeon), summing to 24 min.", "BoltzTraP2, band interpolation and Boltzmann transport, 5 runs (28 atoms, 14 bands): from 5 s (40 irreducible k-points) to 16 s (1,428 irreducible k-points) on 4 vCPUs (AMD EPYC), summing to 41 s.", "Together these used 6.4 vCPU-hours."]}}